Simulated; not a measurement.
{"formula": "ZnSeO4", "space_group": "Pnma", "property": "electric field gradients and quadrupole couplings", "method": {"name": "r²SCAN", "program": "dft", "known_error": "In our tests on 74 crystals, 83 quadrupole couplings of various elements lay typically 10% from the measured ones, and within 25% four times in five, though small ones can be far off."}, "notes": ["The gradients are for atoms at rest. Vzz is the tensor's principal value of largest size. A coupling is the size of eQVzz/h, for the isotope's tabulated quadrupole moment Q (Stone, IAEA, INDC(NDS)-0833, 2021). A site's number counts its element's sites in the structure's order.", "The remaining notes are on the crystal's structure and ground state.", "The gap in r²SCAN is typically 20 to 30% too narrow, by our tests."], "caution": "Some of these results are doubtful; see the notes after them.", "structure": {"cell": {"a": 9.038, "b": 6.732, "c": 4.917}, "sites": [["Zn", "4a", 0, 0, 0], ["Se", "4c", 0.1803, 0.25, 0.4703], ["O", "4c", 0.1233, 0.25, 0.7899], ["O", "4c", 0.3646, 0.25, 0.4358], ["O", "8d", 0.1246, 0.045, 0.3241]], "relaxed_in": "r²SCAN", "starting_structure": "a calculated one from the Materials Project"}, "values": {"sites": {"Zn": {"Vzz_1e21_V_per_m2": 6.31, "asymmetry": 0.94, "Vzz_axis": "at 88° to its shortest bond (to O)", "isotope": "67Zn", "quadrupole_coupling_size_MHz": 18.6, "highest_NQR_line_MHz": 4.97}, "Se": {"Vzz_1e21_V_per_m2": 1.8, "asymmetry": 0.99}, "O1": {"Vzz_1e21_V_per_m2": 18.2, "asymmetry": 0.22, "isotope": "17O", "quadrupole_coupling_size_MHz": 11.3, "highest_NQR_line_MHz": 3.35}, "O2": {"Vzz_1e21_V_per_m2": 17.4, "asymmetry": 0.37, "isotope": "17O", "quadrupole_coupling_size_MHz": 10.8, "highest_NQR_line_MHz": 3.16}, "O3": {"Vzz_1e21_V_per_m2": 17.9, "asymmetry": 0.3, "isotope": "17O", "quadrupole_coupling_size_MHz": 11.1, "highest_NQR_line_MHz": 3.26}}}, "ground_state": {"method": "r²SCAN", "program": "dft", "energy_above_hull_meV_per_atom": 0, "magnetic_order": "none"}, "notes_on_the_results": {"notes": ["Where the asymmetry is near 1, Vzz's sign and axis say little."]}, "run_times": {"this_property": ["r²SCAN single point with electric field gradients (24 atoms, 120 k-points): 23 s on 4 vCPUs (AMD EPYC)."]}}